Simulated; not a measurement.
{"formula": "YCrAs3", "space_group": "Pmc2_1", "property": "altermagnetism and spin splitting", "method": {"name": "r²SCAN", "program": "dft", "known_error": "Its classing of a given order agreed with a second analysis for all 137 antiferromagnets in our tests, so it is as sure as the calculated order and structure."}, "notes": ["In the calculated order, spins are opposed in all of the Cr–Cr pairs at 2.76 Å and in none at 2.89 Å. The real crystal's pattern can be another.", "The remaining notes are on the crystal's structure and ground state.", "r²SCAN puts the magnetic metals Cr, Fe and Co too low in energy beside many of their compounds, so one that has been made can seem unstable, most of all where that element is among its competing phases.", "r²SCAN can give a metal moments that are too large, or that the real one lacks, and can choose the wrong order."], "values": {"is_altermagnet": false, "largest_spin_moment_within_a_sphere_μB": 2.63, "best_other_order_less_best_altermagnet_meV_per_magnetic_atom": -40}, "structure": {"cell": {"a": 5.656, "b": 12.121, "c": 5.651}, "sites": [["Y", "2a", 0, 0.1848, 0], ["Y", "2b", 0.5, 0.1879, 0.4852], ["Cr", "4c", 0.2441, 0.4118, 0.7691], ["As", "2a", 0, 0.2817, 0.4901], ["As", "2a", 0, 0.427, 0.1384], ["As", "2b", 0.5, 0.2735, 0.9854], ["As", "2b", 0.5, 0.4334, 0.4163], ["As", "4c", 0.2429, 0.0016, 0.7395]], "relaxed_in": "r²SCAN", "starting_structure": "a calculated one from the Alexandria database"}, "ground_state": {"method": "r²SCAN", "program": "dft", "energy_above_hull_meV_per_atom": 124, "magnetic_order": "antiferromagnetic"}, "notes_on_the_results": {"notes": ["It isn't an altermagnet, since a translation takes one spin's atoms to the other's, which makes the two spins' bands the same at every k-point. Of the orders that were searched, the best altermagnet lies 40 meV per Cr higher. That compares the best order of each sort on the structure and k-points of the search's rougher runs, and so leaves out what each gains by relaxing.", "The remaining notes are on the crystal's structure and ground state.", "The crystal's relaxation began in space group Pbcm with 20 atoms in the primitive cell, and didn't keep that symmetry.", "Against the structure on which the magnetic orders were first compared, the lowest one's relaxation shifts atoms by up to 0.17 Å."]}}